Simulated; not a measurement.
{"property": "how strain changes a point defect's energies", "host": "zinc-blende ZnSe", "formula": "ZnSe", "defect": "Al on a site of Zn paired with N on a site of Se", "symbol": "Al_Zn–N_Se", "method": "Plane-wave PAW DFT, in a supercell of 256 sites with one k-point away from Γ, Gaussian smearing of 0.01 eV and no symmetry, at 0 K and without vibrations, dispersion or spin–orbit coupling. Each charge starts from its own lowest site, structure and spin, which a search of many sites, rebonded shapes and random moves had found in r²SCAN and HSE06, without strain and with an older build. HSE06 relaxed the atoms to 0.005 eV/Å without strain, and to 0.01 at each strain of the series. DD-r²SCAN and r²SCAN each moved the atoms again, without strain. Each method has its own lattice and elastic constants, and its cutoff's middle is 510 eV in HSE06, 570 eV in DD-r²SCAN and 570 eV in r²SCAN. DD-r²SCAN is a dielectric-dependent global hybrid on r²SCAN, whose 15.6% of exact exchange is the inverse of r²SCAN's optical permittivity. G₀W₀ gives only the slope of the host's gap, on r²SCAN's orbitals and lattice and among 6×6×6 k-points. Each relaxed cell was searched for lower electronic states. A strained one starts from the unstrained structure and magnetic order, so another form may come lower under strain. Dipoles come from the stress less the perfect supercell's, averaged over the defect's own symmetry.", "known_error": "Against measurements, and as a share of their mean size, HSE06 missed the volumes of 12 dopants in Si, Ge, GaAs and diamond by 20% on average, the pressure shifts of 16 levels in Si, Ge, GaAs and InP by 19%, and the traceless dipoles of 6 defects in Si and diamond by 26%, with every clear sign right. Most of those levels' shifts are largely the band's own. No other host was checked, and so no oxide or nitride.", "definitions": "Strain and stress are positive in tension. The conventional cell's a lies along x and its b in the plane of x and y, and tensors are listed as xx, yy, zz, yz, xz and xy. The elastic dipole is minus the formation energy's slope in the strain, with the atoms' chemical potentials fixed. The relaxation volume is that energy's slope in the pressure, where 1 Å³ is 6.24 meV/GPa. It's the crystal's change of volume at a fixed number of sites. An atom's listed neighbours are only its nearest, and may leave out bonds that are over about a tenth longer. Under biaxial strain the crystal is a film on the named plane with a free face, and under uniaxial stress a bar along the named direction with free sides, both by linear elasticity. Slopes are for the printed orientation under each equivalent plane or direction. The series takes at each sign the one that lowers the energy most, as if the defect could turn.", "notes": [], "host_crystal": {"space_group": "F-43m", "a_b_c_Å": {"HSE06": [5.701, 5.701, 5.701], "DD-r²SCAN": [5.664, 5.664, 5.664], "r²SCAN": [5.667, 5.667, 5.667]}, "volume_per_atom_Å3": {"HSE06": 23.16, "DD-r²SCAN": 22.71, "r²SCAN": 22.74}, "bulk_modulus_GPa": {"HSE06": 62, "DD-r²SCAN": 67, "r²SCAN": 65}, "elastic_constants_in_HSE06_GPa": {"C11": 87, "C12": 50, "C44": 40}, "band_gap_eV": {"HSE06": 2.34, "DD-r²SCAN": 2.82, "r²SCAN": 1.88}, "gap_under_pressure_meV_per_GPa": {"HSE06": 72.2, "DD-r²SCAN": 69.9, "r²SCAN": 65.7, "G₀W₀": 77.5}}, "states": [{"charge": 0, "net_spin_μB": 0, "structure_in_HSE06": {"point_group_within_0.04_Å": "3m", "in_words": "One Al has 1 N at 1.85 Å and 3 Se at 2.49 Å, and lies 0.45 Å from a site of Zn, which in the perfect crystal has 4 neighbours at a mean 2.47 Å. One N has 1 Al at 1.85 Å and 3 Zn at 2.03 Å, and lies 0.17 Å from a site of Se, which in the perfect crystal has 4 neighbours at a mean 2.47 Å. The host's other largest moves are Zn by 0.50 Å, Zn by 0.50 Å and Zn by 0.50 Å.", "nearest_atoms_Å": ["Al -0.53 -0.53 -0.53", "N 0.53 0.53 0.53", "Zn -0.54 1.75 1.75", "Zn 1.75 1.75 -0.54", "Zn 1.75 -0.54 1.75", "Se -2.10 -2.10 0.60", "Se -2.10 0.60 -2.10", "Se 0.60 -2.10 -2.10"]}, "Bader_charges_and_volumes_in_HSE06": "Al +2.29 e and 6.0 Å³; N -1.81 e and 18.6 Å³; the perfect host's Se -0.86 e and 31.6 Å³; the perfect host's Zn +0.86 e and 14.7 Å³", "elastic_dipole_eV": {"HSE06": [-12.7, -12.7, -12.7, -0.5, -0.5, -0.5], "DD-r²SCAN": [-13.0, -13.0, -13.0, -0.5, -0.5, -0.5], "r²SCAN": [-12.5, -12.5, -12.5, -0.5, -0.5, -0.5]}, "relaxation_volume_Å3": {"HSE06": -32.7, "DD-r²SCAN": -31.1, "r²SCAN": -30.6}, "slopes_of_the_formation_energy": {"meV_per_%_of_biaxial_strain": {"(0 0 1), (0 1 0), (1 0 0)": {"HSE06": 108, "DD-r²SCAN": 107, "r²SCAN": 103}}, "meV_per_%_of_strain_under_uniaxial_stress": {"[1 1 0], [0 1 1], [1 0 1]": {"HSE06": 59, "DD-r²SCAN": 59, "r²SCAN": 57}, "[1 -1 0], [1 0 -1], [0 1 -1]": {"HSE06": 49, "DD-r²SCAN": 49, "r²SCAN": 47}}}}], "agreement_of_the_methods": "Each of the defect's volumes and slopes has 3 methods. Of the 4 that aren't close to zero, they agree on every sign, and their range is a median 4% of the largest size.", "series_in_HSE06": {"hydrostatic_pressure": {"volume_change_%": [-1.5, 0.0, 1.5], "pressure_GPa": [0.97, 0.0, -0.9], "band_gap_eV": [2.406, 2.338, 2.271], "charge_0": {"change_in_formation_energy_meV": [-194, 0, 186], "mean_distance_from_Al_to_its_1_nearest_N_Å": [1.844, 1.849, 1.855], "mean_distance_from_N_to_its_1_nearest_Al_Å": [1.844, 1.849, 1.855]}}, "biaxial_strain_on_(0 0 1)_unless_another_is_named": {"strain_%": [-2.0, -1.0, 0.0, 1.0, 2.0], "stress_GPa": [-1.69, -0.82, 0.0, 0.77, 1.49], "volume_change_per_unit_strain": 0.85, "band_gap_eV": [2.35, 2.347, 2.338, 2.248, 2.16], "charge_0": {"change_in_formation_energy_meV": [-218, -108, 0, 107, 211], "mean_distance_from_Al_to_its_1_nearest_N_Å": [1.843, 1.846, 1.849, 1.853, 1.856], "mean_distance_from_N_to_its_1_nearest_Al_Å": [1.843, 1.846, 1.849, 1.853, 1.856]}}, "uniaxial_stress_along_[1 1 0]_unless_another_is_named": {"strain_%": [-1.0, 0.0, 1.0], "stress_GPa": [-0.81, 0.0, 0.78], "volume_change_per_unit_strain": 0.43, "band_gap_eV": [2.311, 2.338, 2.292], "charge_0": {"direction": ["[1 1 0]", null, "[1 -1 0]"], "change_in_formation_energy_meV": [-59, 0, 49], "mean_distance_from_Al_to_its_1_nearest_N_Å": [1.847, 1.849, 1.85], "mean_distance_from_N_to_its_1_nearest_Al_Å": [1.847, 1.849, 1.85]}}}, "run_times": ["HSE06 relaxation and search for lower states of the perfect supercell, in the DFT code (256 atoms): 128 s on one H200.", "HSE06 relaxation and search for lower states, in the DFT code (256 atoms): 142 s on one H100.", "HSE06 relaxations and searches for lower states under strain of the perfect supercell, in the DFT code, 4 runs (256 atoms): 233 to 450 s each on one H200.", "HSE06 relaxations and searches for lower states under strain, in the DFT code (256 atoms): 1,034 s on one H100.", "DD-r²SCAN relaxation and search for lower states of the perfect supercell, in the DFT code (256 atoms): 177 s on one H200.", "DD-r²SCAN relaxation and search for lower states, in the DFT code (256 atoms): 202 s on one H100.", "r²SCAN relaxation and search for lower states of the perfect supercell, in the DFT code (256 atoms): 510 s on 32 vCPUs (Intel Xeon).", "r²SCAN relaxation and search for lower states, in the DFT code (256 atoms): 758 s on 32 vCPUs (AMD EPYC 9755)."]}